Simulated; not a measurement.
{"formula": "Au4SnSb", "space_group": "C2/m", "property": "Mössbauer parameters", "of": {"nucleus": "197Au"}, "method": {"name": "r²SCAN", "program": "dft", "known_error": "Those of linear gold(I) were 11 to 38% too small, and those of square-planar gold(III) up to 1.9 mm/s off, most of all where the measured one is near zero."}, "notes": ["Spin–orbit coupling is left out, which can move the gradients at and beside Au, Sn and Sb. In our tests it moved some heavy elements' by next to nothing, and Bi's in Bi₂Se₃ by over half.", "The line was fitted to shifts from −1.47 to +2.45 mm/s, so one outside that range may be further off.", "The remaining notes are on the crystal's structure and ground state.", "Another structure of this formula, one from Alexandria in space group P1, lies 24 meV per atom below the crystal."], "structure": {"cell": {"a": 8.675, "b": 5.075, "c": 6.481, "beta": 117.12}, "sites": [["Au", "4i", 0.168, 0, 0.5047], ["Au", "4i", 0.3354, 0, 0.0057], ["Sn", "2a", 0, 0, 0], ["Sb", "2d", 0, 0.5, 0.5]], "relaxed_in": "r²SCAN", "starting_structure": "a calculated one from the Alexandria database"}, "values": {"sites": {"Au1": {"isomer_shift_mm_per_s": null, "quadrupole_splitting_mm_per_s": 1.16, "Vzz_1e21_V_per_m2": 10.9, "asymmetry": 0.16, "Vzz_axis": "along its bonds to Au and Sn"}, "Au2": {"isomer_shift_mm_per_s": null, "quadrupole_splitting_mm_per_s": 0.97, "Vzz_1e21_V_per_m2": 9.07, "asymmetry": 0.17, "Vzz_axis": "along its bonds to Au and Sb"}}}, "ground_state": {"method": "r²SCAN", "program": "dft", "energy_above_hull_meV_per_atom": 73, "magnetic_order": "none"}, "notes_on_the_results": {"notes": ["The parameters are for atoms at rest. Velocities are for the γ ray of 77.3 keV. The splitting has the sign of eQVzz, for the ground level's tabulated quadrupole moment Q of +547 mb (Stone, IAEA, INDC(NDS)-0833, 2021). A site's number counts its element's sites in the structure's order.", "At Au1 the isomer shift comes out as +2.64 mm/s.", "At Au2 the isomer shift comes out as +2.74 mm/s.", "By Löwdin's projections in the DFT code, Au1's d orbitals hold 9.69 electrons, and dxy + dx²−y² − (dxz + dyz)/2 − dz² is −0.02, with z along the axis of Vzz; Au2's d orbitals hold 9.69 electrons, and dxy + dx²−y² − (dxz + dyz)/2 − dz² is 0.00, with z along the axis of Vzz. These counts move charge from anions to cations, so they compare only between sites with like neighbours, and to about 0.03 electron. A positive imbalance makes Vzz more positive, but uneven p orbitals, which aren't counted, often outweigh it.", "The isomer shift is against a source in Pt, from the density at the nucleus by a straight line that is fitted to the measured shifts of 12 sites. It misses those by nearly a fifth of their range, so the shift isn't given as a value."]}, "run_times": {"this_property": ["r²SCAN single point with electric field gradients (6 atoms, 3,072 k-points): 57 s on 16 vCPUs (Intel Xeon).", "r²SCAN single point with electric field gradients on a coarser k-mesh as a check (6 atoms, 1,536 k-points): 48 s on 4 vCPUs (AMD EPYC).", "r²SCAN single point (6 atoms, 720 k-points): 28 s on 4 vCPUs (AMD EPYC).", "Together these used 20 vCPU-minutes."]}}